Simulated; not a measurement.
{"formula": "Mn2VGa", "space_group": "Fm-3m", "property": "relaxed structure and ground state", "method": {"name": "optB88-vdW", "program": "VASP 6.6.1", "in_general": "The crystal is relaxed with density functional theory in VASP, a plane-wave PAW code, using optB88-vdW, a nonlocal van der Waals functional, with spin. DFT starts from a learned potential's guess (PET-MAD or PET-OMat) where that lies near the starting structure, and from the starting structure too where the guess goes far. A few collinear magnetic orders are tried wherever a moment survives, and the relaxation keeps the starting symmetry unless such an order lowers it. All this is at 0 K, for perfectly ordered crystals, without zero-point energy, spin–orbit coupling or a Hubbard U. VASP gives the energies, forces and stresses, and our own optimiser moves the atoms and the cell, with the stress corrected for the finite cutoff.", "caveats": ["This functional's exchange is a GGA's, which makes a magnetic insulator's gap far too narrow, or closes it. In our test rev-vdW-DF2 gave NiCl₂ 1.0 eV, where HSE06 gave 4.2."]}, "notes": ["This functional's exchange is a GGA's, which makes a magnetic insulator's gap far too narrow, or closes it. In our test rev-vdW-DF2 gave NiCl₂ 1.0 eV, where HSE06 gave 4.2."], "structure": {"cell": {"a": 5.8}, "sites": [["Mn", "8c", 0.25, 0.25, 0.25], ["V", "4a", 0, 0, 0], ["Ga", "4b", 0.5, 0.5, 0.5]], "relaxed_in": "optB88-vdW", "starting_structure": "a calculated one from the Materials Project", "before_relaxation": {"space_group": "Fm-3m", "cell": {"a": 6.058}, "sites": [["Mn", "8c", 0.25, 0.25, 0.25], ["V", "4a", 0, 0, 0], ["Ga", "4b", 0.5, 0.5, 0.5]]}}, "values": {"volume_Å3_per_atom": 12.19, "density_g_per_cm3": 7.85, "formation_energy_eV_per_atom": -0.219, "band_gap_eV": 0.0, "magnetic_order": "ferrimagnetic", "net_spin_moment_μB_per_formula_unit": 1.96, "largest_atomic_spin_moment_μB": 1.36}, "notes_on_the_results": {"notes": ["Relaxed Mn₂VGa: space group Fm-3m, 4 atoms in the primitive cell, 12.19 Å³ per atom, 7.85 g/cm³", "Neighbours: Mn has 4 V at 2.51 Å, 4 Ga at 2.51 Å and 6 Mn at 2.90 Å. V has 8 Mn at 2.51 Å and 6 Ga at 2.90 Å. Ga has 8 Mn at 2.51 Å and 6 V at 2.90 Å.", "Formation energy: −0.219 eV per atom, from antiferromagnetic γ-Mn (space group I4/mmm, not its usual form), bcc V (space group Im-3m) and α-Ga (space group Cmce).", "Magnetism: ferrimagnetic, with a net moment of 1.96 μB per formula unit (μ₀M = 0.468 T). Spins are opposed in all of the Mn–V pairs at 2.51 Å and in none of the Mn–Mn pairs at 2.90 Å. The moments within atomic spheres, whose radii are about 0.4 of each atom's shortest bond and so grow with it, are Mn 1.36, V −0.73 μB.", "This is the lowest state found from 14 collinear starts. On the structure relaxed from parallel spins, rougher runs with fewer k-points give the states these energies in meV per Mn or V atom, by the share of pairs that are opposed: this order (all of Mn–V at 2.51 Å and none of Mn–Mn at 2.90 Å), 0; 3/4 of Mn–V at 2.51 Å and half of Mn–Mn at 2.90 Å (0.3 μB on V), +46; 2/3 of Mn–Mn at 2.90 Å (1.0 μB on Mn and no moment on V), +53. Some spins of a parallel start turned over by themselves, so there is no relaxed parallel state to compare with. The list leaves out further states, from +70 up.", "Band gap (optB88-vdW): none, so it is a metal. The density of states at the Fermi level, averaged over about 0.1 eV, is 0.83 per eV per atom. Its spin polarisation is 92%, in favour of the minority spin. It isn't a half-metal: the majority spin has a gap of 0.10 eV, but the Fermi level lies 0.29 eV below it."]}, "run_times": {"this_calculation": ["VASP, optB88-vdW single point, 16 runs: from 18 s (4 atoms, 5×5×5 k-mesh, spin-polarised, light settings) to 2.7 min (8 atoms, 256 k-points, spin-polarised, light settings) on 16 vCPUs, summing to 21 min.", "The learned potential PET-OMat, finite-difference Hessian to precondition DFT's relaxation, 3 runs: from 10 s (4 atoms) to 16 s (8 atoms) on 4 vCPUs (Intel Xeon), summing to 37 s.", "VASP, optB88-vdW relaxation, 3 runs (spin-polarised): from 75 s (4 atoms, 7×7×7 k-mesh, 3 steps) to 4.1 min (8 atoms, 192 k-points, 4 steps) on 16 vCPUs, summing to 8.2 min.", "VASP, optB88-vdW single point with band energies (4 atoms, 13×13×13 k-mesh, bands at 110 k-points, spin-polarised): 1.9 min on 16 vCPUs (Intel Xeon).", "Together these used 8.4 vCPU-hours."]}}